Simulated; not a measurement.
{"formula": "VO2", "space_group": "P4_2/mnm", "property": "electronic permittivity and Born charges", "method": {"name": "HSE06 perturbation theory, with the ions held, on the structure from r²SCAN+U (U = 1 eV on V), in its magnetic order", "program": "dft", "known_error": "In our tests of HSE06 on 15 magnetic insulators, beside four in which it gave no value or didn't finish, the electronic permittivity was typically 6% from the measured one, and no crystal's mean error was much over 10%, except in two compounds of Eu, whose values were 20 and 51% too high."}, "notes": ["The indices and the reflectance, at normal incidence, hold well below the gap and above the vibrations, and the polarisability is by Clausius and Mossotti's relation. A single permittivity is a mean over directions, and the single index and the reflectance follow from the mean electronic permittivity. The principal indices are listed lowest first, and the birefringence is their spread.", "Tensors have x along a and y in the plane of a and b, and a Born tensor is that of the atom at its site's listed position, with a row for each direction of the field.", "The remaining notes are on the crystal's structure and ground state.", "A measured crystal that otherwise matches it is reported with a distortion to a lower symmetry, which the calculated one lacks.", "r²SCAN+U can choose the wrong magnetic order, or give one to a crystal that really has none.", "A U can give moments to a compound with one d electron that really has none, as it does the metal SrVO₃, and VO₂, whose ions really pair."], "caution": "Some of these results are doubtful; see the notes after them.", "structure": {"cell": {"a": 4.44, "c": 2.991}, "sites": [["V", "2a", 0, 0, 0], ["O", "4f", 0.2982, 0.2982, 0]], "relaxed_in": "r²SCAN+U (U = 1 eV on V)", "starting_structure": "a calculated one from the Materials Project"}, "values": {"electronic_permittivity": 7.78, "refractive_index": 2.79, "principal_refractive_indices": [2.706, 2.83, 2.83], "birefringence": 0.123, "reflectance_below_the_gap": 0.223, "electronic_polarisability_Å3_per_formula_unit": 4.88, "electronic_permittivity_tensor": [[8.01, 0, 0], [0, 8.01, 0], [0, 0, 7.32]], "born_charges_e": [{"site": "V", "mean": 6.92, "tensor": [[7.19, 1.52, 0], [1.52, 7.19, 0], [0, 0, 6.36]]}, {"site": "O", "mean": -3.46, "tensor": [[-3.6, -2.11, 0], [-2.11, -3.6, 0], [0, 0, -3.18]]}]}, "measured": ["Measured: electronic permittivity 9 (rutile, along c, 353 K, metallic phase, free-carrier contribution excluded, infrared lattice modes).", "Measured on VO2 (P42/mnm): refractive index 2.96 (film, at 633 nm, 341 K, metallic state, at transition).", "Measured on VO2 (tetragonal rutile-like, P42/mnm): refractive index 2 (film, at 633 nm, metallic phase, above 340 K transition).", "Measured on VO2 (rutile, P42/mnm): refractive index 1.638 (film, at 1500 nm, 338 K, metallic phase, CVD at 525 °C, 0.6 L/min O2, transmittance and reflectance fit)."], "ground_state": {"method": "r²SCAN+U", "program": "dft", "energy_above_hull_meV_per_atom": 0, "magnetic_order": "ferromagnetic"}, "notes_on_the_results": {"notes": ["Where the gap without exact exchange is narrow or closed, as it is here, HSE06's electronic permittivity can be far off.", "The structure's stability wasn't tested in HSE06. In PBEsol+U a vibration at Γ is imaginary, at 150i cm⁻¹."]}, "run_times": {"this_property": ["HSE06 single point (6 atoms, 128 k-points, spin-polarised): 32 s on 16 vCPUs (Intel Xeon).", "HSE06 DFPT permittivity and Born charges with their ground state (6 atoms, 128 k-points, 128-point k-mesh for the field's response in a reduced basis, 4×4×4 k-mesh for the exact exchange in that response, spin-polarised): 11 min on 32 vCPUs (AMD EPYC).", "Together these used 6.1 vCPU-hours."]}}